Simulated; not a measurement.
{"formula": "Ba3V2O7", "space_group": "I4/mmm", "property": "barrier to an ion's migration", "of": {"ion": "O", "charge": -2, "mechanism": "vacancy", "path": "the easiest"}, "method": {"name": "r²SCAN+U (U = 1 eV on V) in a supercell, on paths from nudged elastic bands in the learned potential PET-OMat", "program": "The DFT code, with UPET 0.3.1 and ASE 3.30 for the paths", "known_error": "For doubly charged ions in magnets we have compared only two barriers with measurements, and r²SCAN+U was within the measured range for Co in CoO, and 0.4 eV above it for Ni in NiO, where half of that came from a saddle that ended in a higher electronic state."}, "notes": ["The barrier is the least energy, above the lowest form of one isolated vacancy, at which the hops that were found join into an endless path. The energy to make the vacancy, its binding to other defects, and zero-point motion are left out.", "The supercell has 48 atoms and repeats every 8.1 Å, with the crystal's lattice held. The vacancy is made by removing O²⁻, against a uniform background charge, so no polaron goes with it.", "The potential's own figures come from structures that the learned potential PET-OMat relaxed and DFT didn't. The potential was trained on PBE, and has no notion of charge.", "Within one search, any second potential only recalculates the energies, with no atom moved, and its figures aren't given here.", "An element's sites are numbered in the order in which the structure lists them.", "The search follows a limited number of forms and hops, and can miss a lower path.", "Fixed settings of the search for hops, unless a run says otherwise: BFGS relaxes the defect's forms to 0.015 eV/Å or for 150 steps, whichever comes first. Each hop is first relaxed halfway along, in up to 5 of the roomiest ways past the atoms in between. Only hops that may bear on a barrier, and a few more, get a band, by one of those ways. Another way gets one only if its middle lies below that band's top, so a lower way can be missed. A band starts with 5 to 9 images between its ends, and has springs of 1 eV/Å² and the improved tangent. FIRE moves it to 0.3 eV/Å or for 25 steps, and then, with its top image climbing and looser limits for the others, to 0.04 eV/Å or for 80 steps. A band that passes a resting place is split there. A top image that hasn't settled is then moved on its own, by BFGS. A hop is given up if its ends relax to other places, if over 0.12 eV/Å is left on its top image, or if an atom jumps over 2.2 Å between images. In a larger cell BFGS relaxes each form and saddle to 0.01 eV/Å or for 110 steps, with a saddle kept from moving along its unstable mode, or along its band if none is found. It counts as lost there if its fastest atom's distance to one of its 4 nearest neighbours changes by over 0.3 Å. Any band still running 120 minutes into the search is stopped, and so is any relaxation at 180 minutes.", "Fixed settings of the denser bands in PET-OMat: up to 12 hops that still have no saddle, and may decide the easiest path or the barrier that was asked for, get such bands from two starts, and keep the lower. Those have 7 to 35 images between their ends, whatever number the run has set, and springs of 5 eV/Å². FIRE moves them whole for up to 250 steps, and only then do their top images climb, by BFGS. They are given up 220 minutes into the search, and in this potential the search's other two limits on time are 180 minutes longer than usual.", "Fixed settings of DFT's correction of a hop: it takes up to 10 quasi-Newton steps, which start from the potential's force constants and move no atom over 0.2 Å. They end once the next is predicted to change the energy by under 0.02 eV, or 0.06 after the last that is allowed, and that change is added. A saddle whose first forces reach 0.15 eV/Å (rms) is also tested by a step off it, if any step is left.", "The remaining notes are on the crystal's structure and ground state.", "r²SCAN+U can choose the wrong magnetic order, or give one to a crystal that really has none.", "A U can give moments to a compound with one d electron that really has none, as it does the metal SrVO₃, and VO₂, whose ions really pair."], "caution": "Some of these results are doubtful; see the notes after them.", "structure": {"cell": {"a": 4.03, "c": 20.74}, "sites": [["Ba", "2a", 0, 0, 0], ["Ba", "4e", 0, 0, 0.1796], ["V", "4e", 0, 0, 0.4054], ["O", "2b", 0, 0, 0.5], ["O", "4e", 0, 0, 0.3169], ["O", "8g", 0, 0.5, 0.0938]], "relaxed_in": "r²SCAN+U (U = 1 eV on V)", "starting_structure": "a calculated one from the Open Quantum Materials Database"}, "values": {"barrier_eV": 0.82, "path_crosses_the_crystal": "in the ab plane", "hops_calculated_in_DFT": [{"between": "O3 and O2", "length_Å": 2.74, "direction": "in the bc plane", "saddle_above_the_lowest_form_eV": 0.82}, {"between": "O1 and O3", "length_Å": 2.8, "direction": "in the bc plane", "saddle_above_the_lowest_form_eV": 0.84}], "energy_above_the_lowest_form_eV": {"O1": 0.0, "O3": 0.27, "O2": 0.59}, "neighbours_of_the_moving_ion": {"at_the_limiting_saddle": "1 V at 1.74 Å and 2 Ba at 2.47 Å", "nearest_other_atom_there": "O at 2.59 Å", "nearest_V_there_had_they_not_moved": "1.58 Å", "nearest_V_when_it_is_on_its_lattice_site": "1 at 1.83 Å"}, "by_the_learned_potential_alone": {"barrier_without_size_correction_eV": null, "energies_along_the_limiting_hop_without_size_correction_eV": [0.6, 0.66, 0.58, 0.45, 0.5, 0.67, 0.87, 1.0, 1.03, 0.93, 0.73, 0.56, 0.51, 0.61, 0.61, 0.64], "limiting_hop_bows_by_Å": 0.2}}, "ground_state": {"method": "r²SCAN+U", "program": "dft", "energy_above_hull_meV_per_atom": 52, "magnetic_order": "antiferromagnetic"}, "notes_on_the_results": {"notes": ["Those differ slightly, which adds to the error of any difference between the runs, and can by itself fail a check.", "In PET-OMat the perfect supercell is slightly unstable: relaxed from small random shifts, its atoms end up to 0.10 Å from their sites, and its energy falls by 1.5 meV per atom, or 0.07 eV in all. The hops are those of the distorted supercell, with one of each kind standing for the rest, though sites that should be alike differ by 0.08 eV.", "As the potential relaxes it in this supercell, without DFT, the vacancy is lowest at O1. It is 0.37 eV higher at O3 and 0.61 eV higher at O2.", "The barrier isn't corrected for the strain between the defect and its periodic copies, which is often worth 0.1 eV. The potential's correction, from a cell of 288 atoms (15.7 Å), wasn't applied, since its energies shift there against each other by up to 0.35 eV, which is more than strain would explain, so the cell's size may matter more than usual. With the larger cell's energies, the potential's own barrier would go from 1.03 to 0.76 eV. No elastic band was run there, and its forms and saddles were only relaxed again, so one of them may have turned into another. By a sum over point charges, the charge's interaction with its copies makes the barrier too high by about 0.5 eV divided by the static permittivity, which wasn't calculated.", "In the potential, and before any correction for the cell's size, the limiting hop has a resting place on the way, 0.58 eV below the saddle.", "The supercell's net moment is 2.0 μB with the vacancy at rest, and 0.0 at the saddle. Each was started from one pattern of spins, and other states of the spins or orbitals, which weren't searched, could shift the barrier.", "On the potential's vacancy and saddle, r²SCAN+U found forces of 0.79 eV/Å (rms). Relaxing them in r²SCAN+U moved atoms by up to 0.27 Å. That took 10 steps for the vacancy and 9 steps for the saddle.", "Of 11 candidate hops, the potential has a finished band for 9. With no correction for the cell's size, it has the limiting hop's top at 1.03 eV. The lowest hops that this calculation left to the potential are one from O3 to O3, of 2.85 Å along ⟨110⟩, with its top at 1.40 eV; one from O2 to O2, of 3.98 Å, at 2.94 eV; one from O2 to O2, of 4.03 Å along a, at 3.11 eV. Those with no finished band include one from O3 to O3, of 4.03 Å along a, whose roughly relaxed middle lies at 6.27 eV.", "Joining hops into one network in all three directions takes 2.45 eV, by a calculation that rests partly on structures which only the potential relaxed.", "The potential's own barrier has no value, since the vacancy's forms shift against each other by 0.35 eV between supercells of 48 and 288 atoms. Taken as they stand, its energies give 1.03 eV in this supercell. PET-OMat learned the oxides and fluorides of V with a Hubbard U. PET-OMat takes no spins as input, and learned mostly from parallel ones.", "The remaining notes are on the crystal's structure and ground state.", "The lowest calculated mixture of competing phases rests on the fitted energy of V, with which that metal's compounds are usually off by 0.1 eV for each of its atoms, and seldom by over 0.3. Alloys and other metal-rich compounds of V are left out in r²SCAN+U, and one of them might lower the mixture."]}, "run_times": {"this_property": ["The learned potential PET-OMat, relaxations and nudged elastic bands for a vacancy's hops, then single points of the smaller cell in MACE-MPA-0 (47 atoms, at least 9 paths, minima and saddles relaxed again with 287 atoms): 22 min on 16 vCPUs (AMD EPYC).", "The learned potential PET-OMat, finite-difference Hessian to precondition DFT's steps, 5 runs (47 atoms): 23 to 29 s each on 4 vCPUs, summing to 2.1 min.", "r²SCAN+U single point, 24 runs (47 atoms, 9 k-points, spin-polarised, charged cell): 81 s to 11 min each on 16 vCPUs, summing to 1.9 h.", "r²SCAN+U single point, 19 runs (47 atoms, 9 k-points, spin-polarised, charged cell): 30 s to 1.7 min each on 16 vCPUs (AMD EPYC), summing to 19 min.", "Together these used 41 vCPU-hours."]}}